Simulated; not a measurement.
{"property": "binding of a point defect to a dislocation", "host": "SiC", "host_structure": "zinc-blende", "dislocation": "perfect screw dislocation", "burgers_vector": "1/2⟨110⟩, 3.08 Å long", "line": "⟨110⟩", "form": "glide set, reconstructed with a double period, which in r²SCAN lies 0.05 eV/Å above the lowest form found", "defect": "Mg in place of Si", "series": ["Substitutes for Si, and its vacancy, at the perfect screw dislocation (glide set) in 3C-SiC, by defect", "Mg in place of Si at the dislocations of 3C-SiC, by dislocation"], "definition": "The defect's energy in the perfect crystal less that at its best place found at the core, each over the same cell without it, so that a positive value means attraction. The defect is defined by the atoms added and removed, and may take any shape. The main value has the Fermi level at the middle of each method's own gap, and on each side the charge that HSE06 makes stable there, among those found. The cores' own bands keep their filling.", "cell": "A periodic cell of 576 atoms, 12.3 Å long along the line, has two straight dislocations of opposite sign. Each lies 15 Å from the nearest other, and the cell was strained to cancel its mean stress, except along the line. They were begun undissociated, and the cell is too small for widely split partials. One dislocation takes the defect.", "method": "Plane-wave PAW DFT in our DFT code, at 0 K, with no vibrations or spin–orbit coupling. Every run has a cutoff of 330 eV (the middle of its fade, and below the program's default for many elements) and Gaussian smearing of 0.01 eV. r²SCAN relaxed the structures, at its own lattice. The values in HSE06 and a dielectric-dependent r²SCAN hybrid (15.3% exact exchange, which is 1/ε∞ in r²SCAN) are single points on those. Each supercell's energy follows our DFT code's search for lower electronic states, magnetic ones included. The reference is a perfect supercell of 576 atoms with the same length along the line. Forces are under 0.02 eV/Å, at the k-point (¼, ¼, ¼). Charged cells have Kumagai and Oba's correction, with r²SCAN's static permittivity (a mean of 9.8), and the two cells are aligned by the potential at the atoms farthest from the cores. A charge counts only where our own test finds its carriers bound to the defect, and not spread through the cell or along a core. A carrier that only a hybrid's own relaxation would trap is missed.", "search": "At the core the learned potential PET-MAD made 62 relaxations, from unlike sites and from random leaps. At each charge of the main search another learned potential relaxed 41 starts. DFT relaxed 27 structures: the lowest of those and some sites picked for their strain or bonding, and at other charges its own lowest and some with a bond opened. The perfect crystal was searched likewise, with 7 in DFT.", "known_errors": "This kind of calculation missed its small check against measurements. In Si, r²SCAN binds neutral O 44% and neutral B 90% more strongly than measured, and neutral Au 53% more weakly, though measurements average over sites. A weaker check of sites, mostly against images of nitride alloys, passed with 9 of 10: in eight cases in GaN, AlN and diamond (four from one experiment) r²SCAN puts the solute on the observed side of the core, as its size alone would, and in GaN it picks the dislocation that gathers more Al, but not the one that gathers more Mg. Binding energies in other hosts, and the charge levels, are unchecked. In 15 repeats, a cell with 1.8 times the atoms changed r²SCAN's binding by 0.025 eV (3%) on average, and by up to 0.08 eV (20%) for a charged dopant in GaAs. In 5, a longer line changed it by 0.016 eV (1%) on average. In 29 random cases, two searches from different seeds, one twice as wide and neither with exchanges of atoms, gave main values within 0.05 eV in 25. For a vacancy and an interstitial in SiC they differed by 0.6 and 0.7 eV (19 and 66%). In 6 cases the energy at some charge differed by over 0.1 eV, so the other charges and the levels are less sure. On 67 bindings in 14 semiconductors, r²SCAN in VASP differed by 0.024 eV (2%) on average, and at most by 0.18 eV (43%), for Cu in InP. That leaves out five in which VASP ended in another spin state, and those in which it gave no value. In 58 tests of r²SCAN, PBEsol and RPBE on small cells, these settings gave forces within 0.5% of those at 600 eV with the default cores.", "charge": {"at_the_core": 0, "in_the_perfect_crystal": -1}, "binding_energy_eV": {"r²SCAN": 1.89, "HSE06": 1.98, "dielectric-dependent r²SCAN hybrid": 1.98}, "agreement": "All find attraction. They span 0.09 eV, or 5% of their mean size.", "by_charge": {"+2": {"r²SCAN at the core": "4 C at 2.13–2.31 Å, 0.0 μB, but not stable while the clean core is neutral, so the core itself may hold these carriers", "r²SCAN in the perfect crystal": "leaves holes in a band"}, "+1": {"r²SCAN at the core": "4 C at 2.10–2.44 Å, 1.0 μB, but not stable while the clean core is neutral, so the core itself may hold these carriers", "r²SCAN in the perfect crystal": "4 C at 2.12 Å, 3.0 μB"}, "0": {"r²SCAN at the core": "4 C at 2.13–2.31 Å, 0.0 μB", "r²SCAN in the perfect crystal": "4 C at 2.06–2.15 Å, 2.0 μB", "binding_eV": {"r²SCAN": 2.22, "HSE06": 2.3}}, "−1": {"r²SCAN at the core": "4 C at 2.06–2.35 Å, 1.0 μB", "r²SCAN in the perfect crystal": "4 C at 2.06–2.17 Å, 1.0 μB", "binding_eV": {"r²SCAN": 1.85, "HSE06": 1.91}}, "−2": {"r²SCAN at the core": "4 C at 2.09–2.21 Å, 0.0 μB", "r²SCAN in the perfect crystal": "4 C at 2.08 Å, 0.0 μB", "binding_eV": {"r²SCAN": 1.27, "HSE06": 1.27}}}, "charge_levels": {"about": "Transitions between the charges that count, in eV above the perfect crystal's valence edge, so with no shallow, hydrogen-like ones. HSE06 has only the charges that r²SCAN makes stable, or nearly so, in or near its gap, at the core or in the crystal. The core's are given only within the window in which the clean core stays neutral, as judged by the clean array's bands and by opening a bond to trap two carriers.", "r²SCAN": {"crystal's_gap": 1.72, "in_the_perfect_crystal": {"+1/0": 0.21, "0/−1": 0.53, "−1/−2": 1.0}, "window": [0.28, 1.72], "at_the_core": {"0/−1": 0.9, "−1/−2": 1.58}, "binding_eV_with_the_Fermi_level_at_the_window's_ends": [2.22, 1.27]}, "HSE06": {"crystal's_gap": 2.23, "in_the_perfect_crystal": {"+1/0": 0.48, "0/−1": 0.8, "−1/−2": 1.29}, "window": [0.49, 2.23], "at_the_core": {"0/−1": 1.18, "−1/−2": 1.93}, "binding_eV_with_the_Fermi_level_at_the_window's_ends": [2.31, 1.27]}}, "by_place": {"about": "r²SCAN's binding at each unlike place that it relaxed, with the charge 0 there and in the perfect crystal.", "columns": ["x from the core's middle (Å)", "y", "the clean site's volume (% over the crystal's)", "nearest atoms", "binding (eV)"], "rows": [[2.0, 0.4, 9.0, "4 C at 2.13–2.31 Å, with 0 μB, for 2 in the crystal", 2.22], [0.4, -2.0, 9.2, "4 C at 2.13–2.31 Å, with 0 μB, for 2 in the crystal", 2.17], [-0.9, 0.6, 18.1, "3 C at 1.99–2.02 Å, with 0 μB, for 2 in the crystal", 1.58], [1.0, 2.8, 2.7, "4 C at 2.11–2.21 Å", 1.52], [-2.3, -2.0, 3.8, "4 C at 2.12–2.20 Å", 1.41], [-3.4, 0.5, -2.3, "4 C at 2.06–2.17 Å, with 0 μB, for 2 in the crystal", 1.05], [7.5, -7.1, 0.3, "4 C at 2.07–2.15 Å", 0.13, "between the dislocations"]]}, "structures_in_r²SCAN": {"about": "Of the main states. Atoms are given in Å from the guest, with z along the line, and at the core y normal to {111}. The crystal's nearest neighbours are 1.89 Å apart. A Löwdin charge depends on its basis, and suits only a comparison of the two places.", "clean_core": {"period_ang": 6.16, "in_6.16_ang_of_line": {"rings_of_3_4_5_or_7_atoms": {"5": 4, "7": 8}, "atoms_without_their_four_usual_neighbours": {"C bonded to 1 C and 3 Si": 2, "Si bonded to 3 C and 1 Si": 2}}, "shortest_and_longest_bonds_ang": {"Si–C": [1.82, 2.04], "C–C": [1.68, 1.68], "Si–Si": [2.52, 2.52]}, "least_and_greatest_bond_angle_deg": [89, 128]}, "at_the_core": {"ang_from_the_core's_middle": 2.0, "clean_site's_Voronoi_volume_percent_over_the_crystal's": 9.0, "clean_site's_neighbours": {"C": 4}, "electron's_potential_energy_at_the_clean_site_over_the_far_atoms'_eV": -0.34, "nearest_atoms": "4 C at 2.13–2.31 Å", "ang_off_its_site": 0.13, "host_atoms_that_moved_over_0.3_bonds": 0, "Lowdin_charge_e": 1.55, "moment_added_to_the_cell_muB": 0.0, "atoms": ["Mg 0.00 0.00 0.00", "C 1.12 -0.75 -1.64", "C 1.08 -0.62 1.73", "C -0.02 2.06 0.64", "C -1.77 -0.81 -1.24", "Si -2.80 0.19 -0.05", "Si -0.94 2.56 -0.85", "Si 1.06 -2.46 1.24", "Si 0.14 -0.02 -2.96", "Si 2.77 0.00 -1.44", "Si -1.63 -2.58 -0.69", "Si 1.76 2.56 0.45", "C 0.00 1.87 -2.53", "Si 0.17 0.06 3.24", "Si 2.80 0.06 1.66", "C -0.74 -3.01 1.01", "C -1.58 -0.75 -2.76", "Si 1.09 -2.56 -1.85"]}, "in_the_perfect_crystal": {"nearest_atoms": "4 C at 2.06–2.17 Å", "ang_off_its_site": 0.03, "host_atoms_that_moved_over_0.3_bonds": 0, "Lowdin_charge_e": 1.55, "moment_added_to_the_cell_muB": 1.0, "guest's_Hirshfeld_moment_muB": 0.06, "charge_correction_eV": 0.09, "atoms": ["Mg 0.00 0.00 0.00", "C -1.94 -0.71 -0.04", "C 0.03 2.06 -0.04", "C 1.01 -0.71 1.66", "C 1.03 -0.73 -1.77", "Si 0.04 -0.02 3.05", "Si -2.66 -0.03 1.49", "Si -0.86 2.52 1.49", "Si -2.67 -0.02 -1.55", "Si -0.87 2.53 -1.55", "Si -1.79 -2.52 -0.02", "Si 1.78 2.53 -0.02", "Si 2.69 -0.02 1.54", "Si 0.92 -2.53 1.54", "Si 0.00 0.00 -3.12", "Si 2.72 0.00 -1.56", "Si 0.91 -2.56 -1.56"]}}, "run_times": ["r²SCAN relaxation of the host alone in the dipole's cell, with a search for lower electronic states, in our DFT code (576 atoms): 334 s on 16 vCPUs (AMD EPYC).", "a search of a defect's sites and shapes, with the learned potential PET-MAD, 2 runs (576 atoms): 223 to 321 s each on 16 vCPUs (AMD EPYC).", "r²SCAN relaxation of the defect in the dipole's cell, with a search for lower electronic states, in our DFT code, 27 runs (576 atoms): 19 to 140 s each on one H100.", "relaxations with a learned potential, and not DFT, 10 runs (576 atoms): 4 to 9 s each on one shared H100.", "r²SCAN relaxation of the host after the guest has left, in the dipole's cell, with a search for lower electronic states, in our DFT code (576 atoms): 22 s on one H100.", "HSE06 single point of the defect in the dipole's cell, with a search for lower electronic states, in our DFT code, 5 runs (576 atoms): 33 to 40 s each on one H100.", "HSE06 single point of the host alone in the dipole's cell, with a search for lower electronic states, in our DFT code (576 atoms): 31 s on one H100.", "r²SCAN relaxation of carriers that the clean core traps, in the dipole's cell, with a search for lower electronic states, in our DFT code, 4 runs (576 atoms): 308 to 1,838 s each on 16 vCPUs (AMD EPYC).", "HSE06 single point of carriers that the clean core traps, in the dipole's cell, with a search for lower electronic states, in our DFT code (576 atoms): 28 s on one H200.", "HSE06 single point of carriers that the clean core traps, in the dipole's cell, with a search for lower electronic states, in our DFT code (576 atoms): 31 s on one H100.", "dielectric-dependent r²SCAN hybrid single point of the defect in the dipole's cell, with a search for lower electronic states, in our DFT code (576 atoms): 46 s on one H100.", "dielectric-dependent r²SCAN hybrid single point of the host alone in the dipole's cell, with a search for lower electronic states, in our DFT code (576 atoms): 40 s on one H200.", "r²SCAN relaxation of the host alone in the perfect supercell, with a search for lower electronic states, in our DFT code (576 atoms): 245 s on 16 vCPUs (AMD EPYC).", "r²SCAN relaxation of the defect in the perfect supercell, with a search for lower electronic states, in our DFT code, 7 runs (576 atoms): 25 to 104 s each on one H100.", "HSE06 single point of the defect in the perfect supercell, with a search for lower electronic states, in our DFT code, 4 runs (576 atoms): 34 to 61 s each on one H100.", "HSE06 single point of the host alone in the perfect supercell, with a search for lower electronic states, in our DFT code (576 atoms): 29 s on one H200.", "dielectric-dependent r²SCAN hybrid single point of the defect in the perfect supercell, with a search for lower electronic states, in our DFT code (576 atoms): 47 s on one H100.", "dielectric-dependent r²SCAN hybrid single point of the host alone in the perfect supercell, with a search for lower electronic states, in our DFT code (576 atoms): 36 s on one H200."]}